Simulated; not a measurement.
{"formula": "CsAuCl3", "space_group": "Pm-3m", "property": "optical response and colour of a metal", "method": {"name": "r²SCAN+rVV10", "program": "dft", "known_error": "In our tests on 21 metals, its reflectance near 633 nm missed the measured one by 4 percentage points in the median, but by 19 to 28 in copper, TiN and AuAl₂, and in an earlier test by 38 in VN."}, "notes": ["The spectrum is that of independent particles, without local fields or spin–orbit coupling. The free electrons' damping isn't calculated, but taken as 0.1 eV. The transitions between bands are smeared by 0.1 eV, and their lifetimes, which would smooth peaks and dips, are left out.", "A reflectance is a flat surface's at normal incidence, and the colour is that of its mirror reflection in daylight. They and ε are means over polarisations. The film is free-standing and has that mean ε, and the sunlight is AM1.5G. The sphere is far smaller than the wavelength, and a value for a range is a mean over photon energy. The dip is the lowest clear local minimum from 390 to 750 nm, and its place is only rough.", "r²SCAN+rVV10 puts the filled d bands of Au too high, so any transitions from them begin too low, in a true metal by some tenths of an eV.", "The lowest plasmon is taken as the first energy at which ε₁ rises through zero with an ε₂ under 2, or under 5 if that zero is sharp. The strongest peak of energy loss can lie far higher."], "caution": "The crystal's structure or ground state is in some doubt; see the notes after the results.", "values": {"unscreened_plasma_energy_of_free_electrons_eV": 3.86, "lowest_plasmon_eV": 2.06, "interband_onset_eV": null, "width_of_clear_window_above_plasmon_eV": 1.02, "reflectance_percent": {"450 nm": 5, "550 nm": 3, "633 nm": 41, "650 nm": 52}, "permittivity_at_633_nm": {"ε1": -0.52, "ε2": 0.63}, "dip_in_reflectance": {"wavelength_nm": 520, "reflectance_percent": 2}, "interband_ε2": {"0.5 eV": 6.0, "0.75 eV": 9.3, "1 eV": 5.2, "1.25 eV": 1.7, "1.5 eV": 0.77, "2 eV": 0.44, "3 eV": 0.74, "5 eV": 1.2}, "plasmonic_quality_−ε1/ε2_at_633_nm": 0.83, "colour_CIELAB": {"L*": 36, "a*": 51, "b*": 16, "C*": 53}, "sunlight_absorbed_by_an_opaque_piece_percent": 48, "daylight_through_a_10_nm_film_percent": 93, "absorption_of_a_small_sphere_in_water_um2_per_um3": {"400 to 700 nm": 9.2, "700 to 1350 nm": 47}, "mean_interband_ε2_from_800_to_2500_nm": 4.8}, "structure": {"cell": {"a": 5.105}, "sites": [["Cs", "1a", 0, 0, 0], ["Au", "1b", 0.5, 0.5, 0.5], ["Cl", "3c", 0, 0.5, 0.5]], "relaxed_in": "r²SCAN+rVV10", "starting_structure": "a calculated one from the Materials Project"}, "ground_state": {"method": "r²SCAN+rVV10", "program": "dft", "energy_above_hull_meV_per_atom": 45, "magnetic_order": "none"}, "notes_on_the_results": {"notes": ["With the transitions between bands, the lowest plasmon lies at 2.06 eV, where the mean ε₁ rises through zero and ε₂, with the free electrons' part, is 0.61.", "Up to 8 eV, the mean ε₂ of the transitions between bands has local peaks of 9.4 at 0.8 eV and 3.7 at 3.8 eV. It is already over 1 at 0.3 eV, the lowest energy that is looked at, so no onset is given. But it falls under 1 higher up. Counting only energies below 5 eV, it stays there longest from 1.42 eV, and that stretch ends at 3.08 eV. It stays under 1 from the plasmon up to 3.08 eV, which is a clear window of 1.02 eV.", "Between 0.5 and 5 eV, a small sphere of it in water absorbs with its most prominent peak at 1.60 eV, where its cross-section for each volume is 175 μm² per μm³ and ε is −3.4 + 0.95i. The sphere's plasmon needs ε₁ near −3.5 and a small ε₂.", "The remaining notes are on the crystal's structure and ground state.", "The crystal lies 45 meV per atom above another structure of this formula, a measured one (COD 1010201) in space group I4/mmm.", "In our runs, under 1% of the halogen-rich crystals that began from a measured structure were metals without moments. So the real crystal may distort, split its valences or take moments, and have a gap, though HSE06 seldom opened one in such a metal's own structure."]}, "run_times": {"this_property": ["r²SCAN+rVV10 single point with independent-particle optics (5 atoms, 500 k-points, 38 empty bands, k·p interpolation between the k-points): 2.4 min on 4 vCPUs (AMD EPYC)."]}}